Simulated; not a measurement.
{"formula": "Eu2O2(SO4)", "space_group": "C2/c", "property": "relaxed structure and formation energy", "method": {"name": "r²SCAN", "program": "dft", "known_error": "On oxides and halides in our tests, it missed measured formation enthalpies by 0.07 eV per atom and volumes by 1% on average. Its competing phases and elements may have used any of our builds. Put on one zero, their energies agreed within 0.13 meV per atom in nine of ten, but about one magnetic run in fifty ended in another state."}, "notes": ["A learned potential took the relaxation's first steps, and DFT finished it. No distortion of lower symmetry was looked for, except any that an order of spins or orbitals brings, so the crystal may be unstable against one.", "The hull is built from a list of measured and predicted phases of these elements, in the same method. Most of those were relaxed by a learned potential and then loosely by DFT, which in a few left the potential's cell as it was.", "A label such as O1 counts that element's sites, in the structure's order.", "r²SCAN can make the volume of a compound of divalent Eu 5% too small. It also binds trivalent Eu too weakly, by about 0.6 eV for each Eu atom beyond its usual error, in our test against measurement.", "r²SCAN can choose the wrong magnetic order in a metal."], "caution": "Some of these results are doubtful; see the notes after them.", "values": {"formation_energy_eV_per_atom": -2.566, "energy_above_hull_meV_per_atom": 0, "cohesive_energy_eV_per_atom": 5.27, "band_gap_eV": 0.0, "states_at_fermi_level_per_eV_per_atom": 0.11, "unenhanced_sommerfeld_coefficient_mJ_per_K2_per_mol_of_atoms": 0.25, "density_g_per_cm3": 6.41, "volume_Å3_per_atom": 12.44, "magnetic_order": "ferromagnetic", "kind_of_order_is_decided_in_this_method": false, "net_moment_μB_per_formula_unit": 12.0, "dimensions_of_bonding": 3, "is_polar": false, "nearest_neighbours_Å": {"S–O": 1.47, "Eu–O": 2.3}, "neighbours": {"Eu": "8 O at 2.30 to 2.73 Å [1 more O at 3.22 Å]", "S": "4 O (2 at 1.47 and 2 at 1.49 Å)", "O1": "1 S at 1.49 Å and 2 Eu at 2.57 Å", "O2": "1 S at 1.47 Å and 2 Eu at 2.68 and 2.73 Å", "O3": "4 Eu at 2.30 to 2.36 Å"}, "shortest_distances_of_other_pairs_Å": {"Eu–Eu": 3.58}, "lowest_mixture_of_other_formulas": [{"formula": "Eu2(SO4)3", "space_group": "C2/c", "share_of_atoms": 0.63, "formation_energy_eV_per_atom": -2.111, "structure_is_by_analogy": true}, {"formula": "Eu2O3", "space_group": "Ia-3", "share_of_atoms": 0.37, "formation_energy_eV_per_atom": -3.137}], "energy_above_that_mixture_meV_per_atom": -75}, "measured": ["Measured at an unlisted temperature: a = 13.670 Å, b = 4.193 Å, c = 8.139 Å and β = 107.46° (Zeitschrift für anorganische und allgemeine Chemie 628, 2171, 2002; COD 1531329). The relaxed volume is 0.7% larger. In the measured cell, the relaxed fractional coordinates put every atom within 0.06 Å of its measured place.", "Measured: volume 12.36 Å³/atom (diffraction)."], "structure": {"cell": {"a": 13.846, "b": 4.181, "c": 8.109, "beta": 107.41}, "sites": [["Eu", "8f", 0.1682, 0.0098, 0.0835], ["S", "4e", 0, 0.4477, 0.25], ["O", "8f", 0.0008, 0.2378, 0.3984], ["O", "8f", 0.0921, 0.3543, 0.7955], ["O", "8f", 0.2459, 0.4813, 0.6229]], "relaxed_in": "r²SCAN", "before_relaxation": {"source": "a measured one from the Crystallography Open Database", "space_group": "C2/c", "cell": {"a": 13.67, "b": 4.193, "c": 8.139, "beta": 107.46}, "sites": [["Eu", "8f", 0.1698, 0.0046, 0.0847], ["S", "4e", 0, 0.4598, 0.25], ["O", "8f", 0.0003, 0.2309, 0.3951], ["O", "8f", 0.0925, 0.3553, 0.7958], ["O", "8f", 0.2461, 0.4889, 0.6237]]}}, "notes_on_the_results": {"notes": ["The states at the Fermi level are averaged over about 0.1 eV. Its bands overlap so little that this average may be what gives it most of them, so they and the Sommerfeld coefficient are only rough.", "Through its 8 O, Eu shares edges with 7 Eu, and corners with 2 Eu and 4 S. Through its 4 O, S shares corners with 8 Eu.", "The formation energy is relative to distorted bcc Eu (antiferromagnetic in r²SCAN), orthorhombic S₈ and O₂ molecules.", "Learned potentials relaxed some other structures of this formula and put them higher, and DFT didn't calculate them. The nearest is in space group I-42m, and is estimated to lie about 70 meV per atom higher.", "The relaxed crystal is itself among the listed phases, one from the Materials Project, and the Materials Project or the COD lists a sample in its space group.", "Its Eu has a moment of about 6 μB, which marks it as trivalent, or nearly so. The real trivalent ion has no moment in its ground state, since its orbital moment, which is left out here, cancels its spin. r²SCAN also puts its one empty majority-spin 4f level at or just above the Fermi level, which closes any real gap or makes it far too narrow.", "The magnetic order is undecided, since the lowest states are too close to rank with confidence.", "Any gap is under 0.05 eV, as the valence and conduction bands touch or nearly do. They are at most 0.03 eV apart. r²SCAN puts europium's filled 4f states too high, which often closes a gap, and then makes its magnetic order unreliable. In that functional the crystal's electrons nearly fill whole bands, so the real one may well be a semiconductor."]}, "run_times": {"relaxation_and_ground_state": ["r²SCAN single point (18 atoms, 48 k-points, spin-polarised): 15 s on 4 vCPUs (AMD EPYC).", "r²SCAN single point, 15 runs (spin-polarised): from 8 s (18 atoms, 120 k-points, light settings) to 63 s (18 atoms, 432 k-points) on 16 vCPUs, summing to 5.4 min.", "r²SCAN relaxation (18 atoms, 200 k-points, spin-polarised, 6 steps): 21 s on 16 vCPUs (AMD EPYC).", "r²SCAN single point with band energies, 3 runs (18 atoms, 432 k-points, spin-polarised): from 31 s (bands at 10 k-points) to 67 s (bands at 30 k-points) on 16 vCPUs, summing to 2.2 min.", "Together these used 2.1 vCPU-hours."]}}